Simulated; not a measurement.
{"formula": "La2Ti2SiO9", "space_group": "C2/m", "property": "large polarons", "method": {"name": "r²SCAN, by Fröhlich's model and Feynman's solution of it, from the band masses, the Born charges and the vibrations at Γ", "program": "dft", "known_error": "In our tests on six simple semiconductors and halides, the electrons' coupling lay within 20% of the value that follows from measurements in five (listed by Devreese, arXiv:cond-mat/0004497) and was half of it in CuCl (whose measured phonon we took from memory), and holes, edges of d or f bands and compounds of Pb, Bi or Po weren't tested."}, "notes": ["Masses are in electron masses, at the polar phonons' energy from each band edge, and α is the Fröhlich coupling. The model leaves out short-range forces, which can trap a carrier whatever its α.", "Here k is in the reciprocal vectors of the cell that is given.", "The remaining notes are on the crystal's structure and ground state.", "In a wide-gap oxide of Ti, V, Nb, Ta, Mo or W, the gap in r²SCAN is typically 0 to 15% below the measured edge of absorption, by our tests."], "structure": {"cell": {"a": 17.025, "b": 5.744, "c": 7.66, "beta": 111.09}, "sites": [["La", "4i", 0.1057, 0, 0.6947], ["La", "4i", 0.2114, 0, 0.3042], ["Ti", "4g", 0, 0.2412, 0], ["Ti", "4i", 0.4187, 0, 0.5523], ["Si", "4i", 0.3382, 0, 0.0208], ["O", "4h", 0, 0.2783, 0.5], ["O", "4i", 0.0242, 0, 0.1779], ["O", "4i", 0.2451, 0, 0.8695], ["O", "4i", 0.3463, 0, 0.2368], ["O", "4i", 0.4726, 0, 0.814], ["O", "8j", 0.1169, 0.2576, 0.0126], ["O", "8j", 0.1605, 0.2604, 0.4819]], "relaxed_in": "r²SCAN", "starting_structure": "a measured one from the Crystallography Open Database"}, "values": {"electron_frohlich_coupling": 7.51, "electron_polaron_binding_meV": null, "electron_polaron_mass_m_e": null, "hole_frohlich_coupling": null, "hole_polaron_binding_meV": null, "hole_polaron_mass_m_e": null, "mean_longitudinal_polar_phonon_meV": 65}, "ground_state": {"method": "r²SCAN", "program": "dft", "energy_above_hull_meV_per_atom": 0, "magnetic_order": "none"}, "notes_on_the_results": {"notes": ["ε∞ is 4.54 and ε₀ is 31.9, and 1/ε∞ − 1/ε₀, as a mean over directions, is 0.189. The longitudinal polar modes that screen most lie between 26 and 119 meV. One mean stands for them only roughly.", "Electrons, at a point near k = (0.25, 0, −0.25): the conductivity mass is 2.5, and α uses ⟨√m⟩² = 6.6. Summed over the polar modes, α is 7.51, and with a mean phonon of 63 meV the length √(ħ/2mω) is 3.0 Å. The polaron is bound by 563 meV, and its mass is 290. With the band's anisotropy, the coupling adds to the polaron's mass, to first order, as α = 14.47 would in a round band. By direction and band, the masses run from about 0.83 to 82 or more, so one mass stands for them only roughly. The polaron's binding and mass count as no value, since so strongly coupled a carrier may well trap itself and hop, which a large polaron's model doesn't describe. At the zone-boundary point k = (1, 0, 0) the conduction bands are within 0.02 eV of this edge, which a parabola with that conductivity mass wouldn't be, so the electrons' values are rough.", "Holes, at the zone-boundary point k = (1, 0, 0): the conductivity mass is 4.2, and α uses ⟨√m⟩² = 5.0. Summed over the polar modes, α is 6.56, and with a mean phonon of 63 meV the length √(ħ/2mω) is 3.5 Å. The polaron is bound by 472 meV, and its mass is 110. With the band's anisotropy, the coupling adds to the polaron's mass, to first order, as α = 9.68 would in a round band. By direction and band, the masses run from about 1.4 to 54 or more, so one mass stands for them only roughly. The polaron's binding and mass are unsure, since so strongly coupled a carrier may well trap itself and hop, which a large polaron's model doesn't describe. The conductivity mass and the polaron's mass are unsure, since they depend on how the band is interpolated and averaged between the calculated directions. None of these numbers for the holes counts as a value, since in r²SCAN another valley, or a flat stretch of the band, lies within 0.05 eV of their edge, and the model leaves that out.", "Each band within 0.12 eV of an edge is calculated out to 0.4 Å⁻¹ from it, and interpolated smoothly between the calculated directions. The conductivity mass is from the carriers' mean squared speed in those bands, by Boltzmann's weights. Their kT is set to two fifths of the phonons' energy, so that a parabolic band's current would be carried at that energy.", "For the coupling and the range of masses, a band is taken as a parabola in each direction, which understates α and the polaron's mass where it flattens further out. Where it doesn't reach the phonons' energy, the parabola is fitted where it comes nearest to that, and is rough. In the coupling, a split-off band counts by its Boltzmann factor at 300 K, or is left out if it's over 0.04 eV away and flat in some direction. A polaron's mass is the conductivity mass times the factor that Feynman's whole solution gives for the ellipsoid that best fits its band."]}, "run_times": {"this_property": ["r²SCAN DFPT Γ-point phonons, permittivity and Born charges with their ground state (28 atoms, 36 k-points, further k-points of its own for the field's response): 93 s on 16 vCPUs (AMD EPYC).", "r²SCAN single point with band energies, 4 runs (28 atoms, 36 k-points): from 9 s (bands at 10 k-points) to 25 s (bands at 196 k-points) on 16 vCPUs (AMD EPYC), summing to 62 s.", "r²SCAN single point with band energies (28 atoms, 36 k-points, bands at 197 k-points): 2.3 min on 4 vCPUs (Intel Xeon).", "Together these used 51 vCPU-minutes."]}}